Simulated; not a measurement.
{"formula": "Pb2PtO4", "space_group": "Pbam", "property": "refractive index and optical absorption", "method": {"name": "r²SCAN by independent particles, moved to HSE06's gap, without excitons, local fields, phonons or spin–orbit coupling", "program": "dft", "known_error": "In our tests on 54 crystals with direct gaps over 1.2 eV, it missed the refractive index measured below the gap by 3% on average, while Abbe numbers were about a quarter too high, and absorption near the edge was often only half the measured."}, "notes": ["If p, d or f levels of Pb and Pt form a band edge, spin–orbit coupling mixes them, which can brighten a weak or forbidden transition, though not one that parity forbids, and can shrink the spread between polarisations.", "The onsets share the error of HSE06's gap. We have no test on such crystals, and in our tests on nine compounds of Pd, Pt or Ir without moments, none an oxide, fluoride or chloride, HSE06 missed the measured gap by 0.3 eV on average, either way.", "Coordinates of k are in the reciprocal axes of the conventional cell."], "caution": "Some of these results are doubtful; see the notes after them.", "structure": {"cell": {"a": 8.065, "b": 9.086, "c": 6.311}, "sites": [["Pb", "4g", 0.114, 0.3277, 0], ["Pb", "4h", 0.1419, 0.6542, 0.5], ["Pt", "4e", 0, 0, 0.2508], ["O", "4g", 0.1058, 0.8948, 0], ["O", "4h", 0.124, 0.91, 0.5], ["O", "8i", 0.1675, 0.1649, 0.2498]], "relaxed_in": "r²SCAN", "starting_structure": "a measured one from the Crystallography Open Database"}, "values": {"refractive_index_at_long_wavelengths": 2.5, "electronic_permittivity": 6.24, "refractive_index_at_589_nm": 2.75, "refractive_index_at_589_nm_by_polarisation": {"along a": 2.67, "along b": 2.76, "along c": 2.81}, "birefringence_at_long_wavelengths": 0.141, "birefringence_at_589_nm": 0.143, "abbe_number": null, "onset_of_direct_absorption_at_1_per_μm_eV": 2.13, "onset_above_band_gap_eV": 0.73, "onset_of_direct_absorption_at_10_per_μm_eV": 3.04, "direct_absorption_at_589_nm_per_μm": 0.91, "efficiency_of_an_ideal_solar_cell_0.5_μm_thick_by_direct_absorption_percent": 13.3}, "ground_state": {"method": "r²SCAN", "program": "dft", "energy_above_hull_meV_per_atom": 5, "magnetic_order": "none"}, "notes_on_the_results": {"notes": ["Every transition is moved up by 0.67 eV, which makes the least direct gap 1.55 eV, as in HSE06. The band gap in HSE06 is 1.40 eV, and without phonons nothing is absorbed between the two.", "The transition across r²SCAN's least direct gap, at a point near k = (0, 0.08, 0), is forbidden or nearly so: its Kane energy 2|p|²/m is under 0.01 eV. The first transition at that point whose mean Kane energy is 1 eV or more lies 1.51 eV higher.", "Direct absorption that is under 1 per μm, but can still matter in a thick piece, begins at the least direct gap of 1.55 eV.", "Some polarisation reaches 1 per μm at 2.03 eV, and at 2.23 eV all of them do, a spread of 0.20 eV. By axis, it is first reached at 2.23 eV along a, 2.03 eV along b and 2.20 eV along c.", "Up to 9 eV, the mean ε₂, smoothed by 0.1 eV, has a peak of 9.3 at 5.3 eV.", "Light of 589 nm lies above the direct gap, so the index there is the real part of a complex one, which we haven't tested and which can change fast with the wavelength. The mean index rises by 0.0953 from 656 to 486 nm, for an Abbe number of 18.4, which doesn't count, since the crystal absorbs at or near those wavelengths.", "Sunlight (AM1.5G) offers 32.7 mA/cm² above the band gap of 1.40 eV, of which a film 500 nm thick on a mirror, with no reflection at its front, absorbs 13.3 by direct transitions. With only the radiative loss of a perfect absorber with that gap, a film's efficiency would be 13.3%.", "The remaining notes are on the crystal's structure and ground state.", "The ground state's band edges weren't searched for again with spin–orbit coupling, so its gap with that may be too wide.", "In our tests on compounds of Rh, Ir, Pd, Pt or Au with oxygen or a halogen, so narrow a gap in r²SCAN was typically 45 to 65% narrower than HSE06's, which may itself be too wide."]}, "run_times": {"this_property": ["HSE06 single point with band energies (28 atoms, 54 k-points, bands at 6 k-points): 47 s on 32 vCPUs (AMD EPYC).", "r²SCAN single point with independent-particle optics (28 atoms, 72 k-points, 36-point k-mesh for the optics, 254 bands, k·p interpolation between the k-points): 52 s on 16 vCPUs (AMD EPYC).", "r²SCAN single point with independent-particle optics (28 atoms, 72 k-points, 1 k-point for the optics, 58 empty bands): 20 s on 16 vCPUs (AMD EPYC).", "Together these used 44 vCPU-minutes."]}}